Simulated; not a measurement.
{"formula": "HfS2", "space_group": "P6_3/mmc", "property": "Seebeck coefficient against doping and temperature", "of": {"carriers": "holes"}, "method": {"name": "Boltzmann equation at a constant relaxation time, on HSE06's bands with spin–orbit coupling, as our own script fitted them to its levels and r²SCAN's", "program": "The DFT code and BoltzTraP2 26.3.1", "known_error": "In our only tests with gaps over 1 eV in r²SCAN, on three oxides and TiCoSb, whose gaps reach 2.2 eV, it fell short of all 14 measured coefficients, typically by a third. Our checks add no k-points between the lines that a note describes, so a value can occasionally be off by several times what they show, above all where many bands cross near an edge, as in a supercell."}, "notes": ["Each mass is that of one parabolic band with as many holes and the same conductivity or Seebeck coefficient.", "The values without an axis are for grains of all orientations side by side.", "While one sign of carrier conducts, the coefficient depends on how the relaxation time changes with energy, and not on its length. The second set of values has scattering in proportion to the density of states, which in doped crystals missed measurements by more, nearly always falling short, and sometimes had the wrong sign.", "The highest power factor is sought among the dopings of 10¹⁷ to 10²¹ per cm³ that give the coefficient the carriers' own sign, and leave the Fermi level within 0.5 eV of the gap.", "Doping only moves the Fermi level in the static crystal's bands, which is crude at 10²¹ per cm³. Phonon drag and polarons are left out, and whether the crystal can be so doped or so heated isn't calculated.", "The remaining notes are on the crystal's structure and ground state.", "The gap in r²SCAN+rVV10 is typically 20 to 30% too narrow, by our tests."], "caution": "The crystal's structure or ground state is in some doubt; see the notes after the results.", "structure": {"cell": {"a": 3.63, "c": 12.9}, "sites": [["Hf", "2a", 0, 0, 0], ["S", "4f", "1/3", "2/3", 0.1114]], "relaxed_in": "r²SCAN+rVV10", "starting_structure": "a calculated one from the Alexandria database"}, "values": {"net_doping_per_cm3": [1e+18, 1e+19, 1e+20, 1e+21], "seebeck_coefficient_microvolt_per_K": {"300 K": [583, 389, 216, 60], "600 K": [685, 487, 292, 111], "900 K": [732, 534, 336, 149]}, "seebeck_coefficient_with_scattering_by_density_of_states_microvolt_per_K": {"300 K": [439, 246, 97, 45], "600 K": [590, 394, 212, 85], "900 K": [667, 470, 278, 119]}, "seebeck_coefficient_by_axis_microvolt_per_K": {"a": {"300 K": [550, 357, 192, 56], "600 K": [671, 473, 281, 113], "900 K": [729, 531, 335, 155]}, "c": {"300 K": [664, 464, 256, 64], "600 K": [705, 507, 307, 108], "900 K": [736, 537, 338, 141]}}, "conductivity_over_relaxation_time_1e18_per_ohm_m_s": {"300 K": [0.051, 0.5, 4.7, 39], "600 K": [0.042, 0.42, 4.1, 36], "900 K": [0.038, 0.38, 3.8, 35]}, "conductivity_over_relaxation_time_by_axis_1e18_per_ohm_m_s": {"a": {"300 K": [0.054, 0.53, 4.4, 30], "600 K": [0.037, 0.37, 3.5, 29], "900 K": [0.032, 0.32, 3.1, 28]}, "c": {"300 K": [0.045, 0.46, 5.3, 56], "600 K": [0.053, 0.53, 5.4, 51], "900 K": [0.051, 0.51, 5.0, 47]}}, "undoped_seebeck_coefficient_microvolt_per_K": {"900 K": -143}, "undoped_seebeck_coefficient_with_scattering_by_density_of_states_microvolt_per_K": {"900 K": -355}, "undoped_seebeck_coefficient_by_axis_microvolt_per_K": {"a": {"900 K": -376}, "c": {"900 K": 434}}, "undoped_conductivity_over_relaxation_time_1e18_per_ohm_m_s": {"900 K": 0.00022}, "undoped_conductivity_over_relaxation_time_by_axis_1e18_per_ohm_m_s": {"a": {"900 K": 0.00024}, "c": {"900 K": 0.00019}}, "undoped_carriers_of_each_sign_per_cm3": {"900 K": 2500000000000000.0}, "fermi_level_below_the_valence_band_top_eV": {"300 K": [-0.09, -0.03, 0.04, 0.16], "600 K": [-0.27, -0.15, -0.02, 0.15], "900 K": [-0.46, -0.28, -0.1, 0.13]}, "conductivity_mass_in_electron_masses": {"300 K": [0.55, 0.56, 0.6, 0.73], "600 K": [0.67, 0.67, 0.68, 0.77], "900 K": [0.74, 0.74, 0.75, 0.81]}, "seebeck_mass_in_electron_masses": {"300 K": [2.0, 2.1, 2.4, 2.0], "600 K": [2.2, 2.2, 2.2, 2.0], "900 K": [2.1, 2.1, 2.1, 2.0]}, "highest_power_factor_over_relaxation_time_1e10_W_per_m_K2_s": {"300 K": 26, "600 K": 51, "900 K": 77}, "doping_at_that_power_factor_per_cm3": {"300 K": 3e+20, "600 K": 5e+20, "900 K": 8e+20}, "seebeck_coefficient_at_that_power_factor_microvolt_per_K": {"300 K": 152, "600 K": 168, "900 K": 166}, "gap_of_these_bands_eV": 1.82}, "ground_state": {"method": "r²SCAN+rVV10", "program": "dft", "energy_above_hull_meV_per_atom": 26, "magnetic_order": "none"}, "notes_on_the_results": {"notes": ["The bands are r²SCAN's, corrected by a fit to HSE06's own levels at 41 k-points. Near the edges the fit misses a point that is left out of it by about 4 meV, on average.", "The bands have a gap of 1.82 eV, against a gap of 1.35 eV in r²SCAN with spin–orbit coupling.", "The sums count the calculated bands' states within 1.2 eV of the band edges, with BoltzTraP2's limit on the Fermi function's argument (fd._FD_XMAX) set to 60. For the second set, our script finds the mean squared velocity at each energy in bins of 0.005 meV, on up to eight randomly shifted k-meshes.", "BoltzTraP2 interpolated the bands from 370 k-points that symmetry leaves distinct, and misses further points near the edges by about 2 meV. The crystal's lattice planes lie up to 12.9 Å apart, so each k-point near a band edge was put on a line of 12 across the zone, at right angles to those planes. As a check, the sums were repeated with lines of half as many, and with a Fourier series that is smoother from one line to the next, each time with other random shifts. That changes the given tables of Seebeck coefficients and conductivities by 4% or less, with a coefficient's size taken as at least 86 μV/K and at most 500.", "The undoped values hang on the gap, and the coefficient above all on the assumption that electrons and holes have the same relaxation time. At 900 K they hold only for a perfect crystal, since a real one's defects can outnumber so few carriers. At 300 and 600 K so few carriers cross the gap that they aren't given.", "The remaining notes are on the crystal's structure and ground state.", "The crystal lies 26 meV per atom above another structure of this formula, in space group P-3m1."]}, "run_times": {"this_property": ["r²SCAN single point, 2 runs (6 atoms): 3 s (98 k-points) and 3 s (300 k-points) on 4 vCPUs (AMD EPYC).", "r²SCAN single point with band energies, 2 runs (6 atoms, 98 k-points): 4 s (bands at 35 k-points) and 5 s (bands at 58 k-points) on 4 vCPUs (AMD EPYC).", "r²SCAN+SOC single point with band energies, 2 runs (6 atoms, 98 k-points): 30 s (bands at 10 k-points) and 41 s (bands at 28 k-points) on 4 vCPUs (AMD EPYC).", "r²SCAN+SOC single point with band energies, 4 runs (6 atoms, 98 k-points): from 14 s (bands at 90 k-points) to 28 s (bands at 99 k-points) on 16 vCPUs, summing to 86 s.", "Gaussian-process model of a hybrid's correction to the bands, 3 runs: 1 s each on 4 vCPUs (Intel Xeon), summing to 3 s.", "HSE06+SOC single point with band energies, 2 runs (6 atoms, 50 k-points, light settings): 60 s (bands at 13 k-points) and 66 s (bands at 18 k-points) on 16 vCPUs (AMD EPYC).", "BoltzTraP2, band interpolation and Boltzmann transport, 3 runs (6 atoms, 10 bands): from 15 s (370 irreducible k-points) to 21 s (307 irreducible k-points) on 4 vCPUs (AMD EPYC), summing to 57 s.", "Together these used 66 vCPU-minutes."]}}